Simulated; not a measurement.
{"formula": "RbNaAgCl3", "space_group": "P2_1/m", "property": "electric field gradients and quadrupole couplings", "method": {"name": "r²SCAN+rVV10", "program": "dft", "known_error": "In our tests on 74 crystals, 83 quadrupole couplings of various elements lay typically 10% from the measured ones, and within 25% four times in five, though small ones can be far off."}, "notes": ["The gradients are for atoms at rest. Vzz is the tensor's principal value of largest size. A coupling is the size of eQVzz/h, for the isotope's tabulated quadrupole moment Q (Stone, IAEA, INDC(NDS)-0833, 2021). A site's number counts its element's sites in the structure's order.", "The remaining notes are on the crystal's structure and ground state.", "r²SCAN+rVV10 puts Cu's and Ag's filled d levels too high, so such a compound's gap is typically 1 to 2 eV too narrow, and can close."], "caution": "Some of these results are doubtful; see the notes after them.", "values": {"sites": {"Rb": {"Vzz_1e21_V_per_m2": 2.0, "asymmetry": 0.42, "isotope": "87Rb", "quadrupole_coupling_size_MHz": 6.45, "highest_NQR_line_MHz": 3.32}, "Na": {"Vzz_1e21_V_per_m2": -0.39, "asymmetry": 0.86, "isotope": "23Na", "quadrupole_coupling_size_MHz": 0.975, "highest_NQR_line_MHz": 0.545}, "Ag": {"Vzz_1e21_V_per_m2": -4.46, "asymmetry": 0.89}, "Cl1": {"Vzz_1e21_V_per_m2": 6.63, "asymmetry": 0.29, "Vzz_axis": "along c (towards a neighbouring Ag)", "isotope": "35Cl", "quadrupole_coupling_size_MHz": 13.1, "highest_NQR_line_MHz": 6.64}, "Cl2": {"Vzz_1e21_V_per_m2": -0.59, "asymmetry": 0.04, "Vzz_axis": "along c", "isotope": "35Cl", "quadrupole_coupling_size_MHz": 1.16, "highest_NQR_line_MHz": 0.581}, "Cl3": {"Vzz_1e21_V_per_m2": -6.65, "asymmetry": 0.09, "Vzz_axis": "at 79° to its shortest bond (to Ag)", "isotope": "35Cl", "quadrupole_coupling_size_MHz": 13.1, "highest_NQR_line_MHz": 6.58}}}, "structure": {"cell": {"a": 8.348, "b": 4.207, "c": 9.562, "beta": 109.1}, "sites": [["Rb", "2e", 0.2272, 0.25, 0.2399], ["Na", "2e", 0.6677, 0.25, 0.1283], ["Ag", "2e", 0.1089, 0.25, 0.6008], ["Cl", "2e", 0.0971, 0.25, 0.863], ["Cl", "2e", 0.5238, 0.25, 0.8321], ["Cl", "2e", 0.7592, 0.25, 0.476]], "relaxed_in": "r²SCAN+rVV10", "starting_structure": "a calculated one from the Alexandria database"}, "ground_state": {"method": "r²SCAN+rVV10", "program": "dft", "energy_above_hull_meV_per_atom": 44, "magnetic_order": "none"}, "notes_on_the_results": {"notes": ["By Löwdin's projections, Cl1's p orbital along the axis of Vzz holds 1.85 electrons, and the two across it 1.94 each on average; Cl2's p orbital along the axis of Vzz holds 1.94 electrons, and the two across it 1.93 each on average; Cl3's p orbital along the axis of Vzz holds 1.93 electrons, and the two across it 1.85 each on average. These counts move charge from anions to cations, so they compare only between sites with like neighbours, and to about 0.03 electron. In our tests an imbalance of under 0.2 electron followed the gradient poorly.", "Where the asymmetry is near 1, Vzz's sign and axis say little."]}, "run_times": {"this_property": ["r²SCAN+rVV10 single point with electric field gradients (12 atoms, 120 k-points): 11 s on 16 vCPUs (Intel Xeon).", "r²SCAN+rVV10 single point (12 atoms, 120 k-points): 9 s on 16 vCPUs (Intel Xeon).", "Together these used 5.3 vCPU-minutes."]}}